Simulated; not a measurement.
{"formula": "LuTaO4", "space_group": "C2/c", "property": "point defect", "of": {"defect": "Ta vacancy"}, "method": {"name": "r²SCAN supercell at one k-point, searched from several starting structures in PBEsol, corrected for its size, and set against HSE06's band edges", "program": "VASP 6.6.1, with our DFT code for the band edges and the permittivity, and pydefect 0.10.1 for the correction", "known_error": "This sort of defect wasn't checked systematically, but donors' levels deeper than 0.1 eV were 0.4 eV from measured ones on average, and anion vacancies' 0.6 eV; formation energies were 0.5 eV off for Schottky and Frenkel pairs, nearly all in halides, and a like calculation of neutral oxygen vacancies was 0.8 eV off."}, "notes": ["Charges from +3 to −5 were calculated, in a supercell of 60 atoms whose images lie 9.7 Å apart. There, at one mean-value k-point, away from Γ, VASP relaxed 73 defect structures with PBEsol, and then, with r²SCAN, the best at each charge that the defect held. A relaxation stops, often at its first step in the second functional, once it is predicted to gain under 4 meV more in the first or 8 meV in the second, and that gain is counted. One that runs out of steps may have up to 50 meV left. The size correction (after Kumagai and Oba) uses a static permittivity of 14 to 29 by axis.", "The band edges are HSE06's, by our DFT code, 5.7 eV apart. Aligned by the mean electrostatic potential, HSE06's valence-band top lies 0.74 eV below r²SCAN's, and its conduction-band bottom 0.37 eV above r²SCAN's, whose gap is 4.60 eV with the supercell's settings. These values leave out spin–orbit coupling, which narrows the ground state's gap by 0.05 eV. Unless it is said below, a deep level stays put while those edges move, so its depth changes by that edge's shift.", "Each charge's spin was chosen at a k-point that splits degenerate levels, and in PBEsol unless another came close there, so a higher one may be the true one. Only the nearest neighbours are listed, so longer bonds may be left out.", "The remaining notes are on the crystal's structure and ground state.", "In a wide-gap oxide of Ti, V, Nb, Ta, Mo or W, the gap in r²SCAN is typically 0 to 15% below the measured edge of absorption, by our tests."], "caution": "Some of these results are doubtful; see the notes after them.", "structure": {"cell": {"a": 6.918, "b": 10.831, "c": 5.025, "beta": 131.04}, "sites": [["Lu", "4e", 0, 0.1314, 0.25], ["Ta", "4e", 0, 0.6033, 0.25], ["O", "8f", 0.1612, 0.2887, 0.6608], ["O", "8f", 0.246, 0.4684, 0.2173]], "relaxed_in": "r²SCAN", "starting_structure": "a calculated one from the Materials Project"}, "values": {"stable_charges": null, "transition_levels": null, "formation_energy_with_fermi_level_at_valence_band_top_eV": null, "formation_energy_with_fermi_level_in_mid_gap_eV": null}, "ground_state": {"method": "r²SCAN", "program": "our DFT code", "energy_above_hull_meV_per_atom": 0, "magnetic_order": "none"}, "notes_on_the_results": {"notes": ["The defect's levels aren't settled, since at a charge of 0 a run didn't finish or didn't settle.", "The study goes on without counting those runs of the defect, so none of the numbers below is settled. That leaves no calculated state at a charge of 0, though one there may be stable. It may lie far lower, so any formation energy below may be far too high, and any charge beyond those that were calculated is a guess. As the Fermi level rises through the gap, the defect's charge goes from +2 to +1, then −1, then −2, then −5. (+2/+1) lies 1.05 eV above the valence-band top and 4.67 eV below the conduction-band bottom. (+1/−1) isn't settled: at a charge of 0, a state that holds its hole may be missing. Whatever that state's energy, the charges +1 and −1 cross 1.88 eV above the valence-band top and 3.84 eV below the conduction-band bottom, so the acceptor level is at least that deep. The charge of +1 may not be stable at all, since the state at a charge of 0 may lie lower. (−1/−2) lies 2.46 eV above the valence-band top and 3.26 eV below the conduction-band bottom. (−2/−5) lies 2.58 eV above the valence-band top and 3.14 eV below the conduction-band bottom. It takes more than one electron at once (negative U), and there the charge −3 lies 0.14 eV higher and −4 lies 0.10 eV higher with its hole self-trapped (and its self-interaction taken out).", "At a charge of −5, its 4 nearest O (at first 1.86 to 1.94 Å away) move about 0.35 Å outwards. At a charge of −2, with one unpaired electron and 91% of the atoms' spin on two O, one O atom nearby moves 1.1 Å, and then has 1 O at 1.34 Å, while 2 other O atoms move 0.6 to 0.7 Å. At a charge of −1, with two unpaired electrons and 84% of the atoms' spin on two O, one O atom nearby moves 1.7 Å, into the empty site, and then has 1 O at 1.24 Å. At a charge of +1, with two unpaired electrons and 92% of the atoms' spin on four O, one O atom nearby moves 1.0 Å, and then has 1 O at 1.33 Å, while 3 other O atoms move 0.6 to 1.0 Å, and 4 atoms have between them formed 2 O–O bonds of 1.33 Å. At a charge of +2, with one unpaired electron and 93% of the atoms' spin on four O, one O atom nearby moves 1.5 Å towards the site, and then has 1 O at 1.23 Å, while one other O atom moves 1.1 Å, and 4 atoms have between them formed 2 O–O bonds of 1.23 to 1.33 Å.", "Formation energy, not settled: 3.52 eV with the Fermi level in mid-gap (2.81 eV at the valence-band top and −10.78 eV at the conduction-band bottom), under the conditions of growth that favour the defect most, with a chemical potential, counted from the element at 0 K, of −8.73 eV for Ta, in equilibrium with O₂ gas at 1000 K and 1 bar and solid Lu₂O₃ from the Materials Project. Under the conditions that favour it least, it costs 8.73 eV more. Where the energy is below zero, the defect would form until it had moved the Fermi level.", "At a charge of −2 the defect can capture an electron from the conduction-band bottom, which frees 2.99 eV. Its luminescence isn't settled, since its levels aren't, so these numbers are only for information. The atoms then move, by 3.5 amu^½ Å in mass-weighted distance, and give 1.33 eV to phonons, so the emission peaks at 1.66 eV. Of that relaxation, 0.39 eV is the correction for the cell's size, mostly for the ions' polarisation beyond it. The motion and its forces are only those within the cell. By the forces that set off that motion, the phonons' mean energy is 87 meV, and so the Huang–Rhys factor is 15. That makes the band 0.80 eV wide at half its height in the cold, and 0.83 eV at 300 K. The two states' parabolas cross 0.52 eV up, which is the classical barrier to capture without light. Any error in HSE06's gap passes into these energies. This capture is at the level (−2/−3), 2.73 eV above the valence-band top and 2.99 eV below the conduction-band bottom. That isn't among the levels above, since the state at a charge of −3 misses being stable by 0.14 eV where it comes nearest. In that state, one O atom nearby moves 1.1 Å, and then has 1 O at 1.48 Å, while 2 other O atoms move 0.6 to 0.7 Å.", "At a charge of −3 or above, the vacancy's holes can bond the anions around it in many ways. So further starting structures brought those anions together, or moved one towards the empty site. The most promising new structures, if any, were also relaxed in r²SCAN, and count where it finds them clearly lower. A still lower one isn't ruled out. At a charge of −5 the correction for the cell's size is 3.2 eV. It takes the charge as a point, and hasn't been tested here at so high a charge, so what rests on that state is less sure than usual.", "Another form of this crystal is 3 meV per atom lower, so this one may be unstable to a distortion that this supercell can't hold."]}, "run_times": {"this_property": ["Our DFT code, r²SCAN single point (12 atoms, 75 k-points): 8 s on 4 vCPUs (AMD EPYC).", "Our DFT code, HSE06 single point with band energies (12 atoms, 45 k-points, bands at 4 k-points): 45 s on 16 vCPUs (AMD EPYC).", "Our DFT code, r²SCAN single point with band energies (12 atoms, 147 k-points, bands at 4 k-points): 12 s on 4 vCPUs (AMD EPYC).", "Our DFT code, r²SCAN DFPT Γ-point phonons, permittivity and Born charges with their ground state (12 atoms, 75 k-points, further k-points of its own for the field's response): 20 s on 16 vCPUs (AMD EPYC).", "pydefect, finite-size charge corrections, 88 runs: 2 to 5 s each on 4 vCPUs (AMD EPYC), summing to 4.3 min.", "Its runs, timed or not, include those on the perfect crystal, and any on an element, but not those behind its hull of competing phases."]}}